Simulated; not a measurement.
{"formula": "In2AlCrS6", "space_group": "C2/c", "property": "relaxed structure and formation energy", "method": {"name": "r²SCAN", "program": "dft", "known_error": "On compounds other than oxides and halides in our tests, it missed measured formation enthalpies by 0.06 eV per atom and volumes by 1.6% on average. Its competing phases and elements may have used any of our builds. Put on one zero, their energies agreed within 0.13 meV per atom in nine of ten, but about one magnetic run in fifty ended in another state."}, "notes": ["A learned potential took the relaxation's first steps, and DFT finished it. No distortion of lower symmetry was looked for, except any that an order of spins or orbitals brings, so the crystal may be unstable against one.", "The hull is built from a list of measured and predicted phases of these elements, in the same method. Most of those were relaxed by a learned potential and then loosely by DFT, which in a few left the potential's cell as it was.", "In our tests the cohesive energies of 22 transition metals missed by 0.4 eV per atom on average, and a compound carries its elements' errors in proportion.", "A label such as S1 counts that element's sites, in the structure's order.", "Our list of phases has no other structure of this formula, so none was compared.", "Its gap is called direct or indirect in the zone of the magnetic cell, which is twice as large as the crystal's primitive cell and folds its bands.", "r²SCAN can choose the wrong magnetic order, or give one to a crystal that really has none."], "caution": "Some of these results are doubtful; see the notes after them.", "values": {"formation_energy_eV_per_atom": -0.905, "energy_above_hull_meV_per_atom": 62, "cohesive_energy_eV_per_atom": 3.86, "band_gap_eV": 1.48, "gap_is_direct": false, "least_direct_gap_eV": 1.58, "density_g_per_cm3": 3.98, "volume_Å3_per_atom": 20.89, "magnetic_order": "antiferromagnetic", "kind_of_order_is_decided_in_this_method": true, "net_moment_μB_per_formula_unit": 0.0, "dimensions_of_bonding": 3, "is_polar": false, "nearest_neighbours_Å": {"Al–S": 2.39, "Cr–S": 2.4, "In–S": 2.43}, "neighbours": {"In": "4 S at 2.43 to 2.55 Å [InS₄ tetrahedron, angles 101 to 118°]", "Al": "6 S (2 at 2.39, 2 at 2.40 and 2 at 2.46 Å) [AlS₆ octahedron, angles 81 to 98°]", "Cr": "6 S (2 at 2.40, 2 at 2.45 and 2 at 2.47 Å) [CrS₆ octahedron, angles 80 to 101°]", "S1": "2 Cr at 2.45 and 2.47 Å, 1 Al at 2.46 Å and 1 In at 2.55 Å", "S2": "1 Al at 2.39 Å, 1 Cr at 2.40 Å and 1 In at 2.43 Å", "S3": "1 Al at 2.40 Å and 2 In at 2.44 and 2.46 Å"}, "shortest_distances_of_other_pairs_Å": {"Al–Cr": 3.68, "Cr–Cr": 3.69, "In–In": 3.87}, "lowest_mixture_of_other_formulas": [{"formula": "In2S3", "space_group": "I4_1/amd", "share_of_atoms": 0.5, "formation_energy_eV_per_atom": -0.767, "structure_is_from": "the Materials Project"}, {"formula": "AlCrS3", "space_group": "Pnma", "share_of_atoms": 0.5, "formation_energy_eV_per_atom": -1.166, "structure_is_by_analogy": true}], "energy_above_that_mixture_meV_per_atom": 62}, "structure": {"cell": {"a": 12.05, "b": 11.002, "c": 6.384, "beta": 99.16}, "sites": [["In", "8f", 0.1826, 0.0991, 0.2923], ["Al", "4e", 0, 0.7507, 0.25], ["Cr", "4e", 0, 0.416, 0.25], ["S", "8f", 0.1041, 0.4158, 0.6128], ["S", "8f", 0.1145, 0.2775, 0.0875], ["S", "8f", 0.1266, 0.1018, 0.6431]], "relaxed_in": "r²SCAN", "before_relaxation": {"source": "a calculated one from the Alexandria database", "space_group": "C2/c", "cell": {"a": 12.135, "b": 11.05, "c": 6.41, "beta": 99.24}, "sites": [["In", "8f", 0.1823, 0.0994, 0.2935], ["Al", "4e", 0, 0.7501, 0.25], ["Cr", "4e", 0, 0.416, 0.25], ["S", "8f", 0.1028, 0.4164, 0.6124], ["S", "8f", 0.1138, 0.2788, 0.0877], ["S", "8f", 0.1291, 0.1041, 0.6479]]}}, "notes_on_the_results": {"notes": ["Through its 4 S, In shares corners with 2 In (In–S–In 104°), 4 Al and 3 Cr. Through its 6 S, Al shares edges with 3 Cr, and corners with 8 In. Through its 6 S, Cr shares edges with 3 Al and 2 Cr, and corners with 6 In.", "The formation energy is relative to tetragonal In, fcc Al, antiferromagnetic bcc Cr and orthorhombic S₈.", "Without a U, the gap in r²SCAN of a compound with moments on an open d shell can be several times too narrow."]}, "run_times": {"relaxation_and_ground_state": ["The learned potential PET-OMat, first guess at the structure, which DFT may not use (20 atoms): 12 s on 4 vCPUs (Intel Xeon).", "r²SCAN single point, 7 runs (20 atoms): from 10 s (24 k-points, light settings) to 23 s (24 k-points, spin-polarised, light settings) on 4 vCPUs (AMD EPYC), summing to 2.0 min.", "r²SCAN single point, 10 runs (spin-polarised): from 7 s (40 atoms, 12 k-points, light settings) to 33 s (40 atoms, 48 k-points) on 16 vCPUs (AMD EPYC), summing to 2.2 min.", "r²SCAN relaxation (20 atoms, 30 k-points, spin-polarised, 6 steps): 17 s on 16 vCPUs (AMD EPYC).", "r²SCAN single point with band energies, 3 runs (40 atoms, 48 k-points, spin-polarised): from 39 s (bands at 20 k-points) to 69 s (bands at 60 k-points) on 16 vCPUs (AMD EPYC), summing to 2.5 min.", "Together these used 89 vCPU-minutes."]}}